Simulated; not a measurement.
{"formula": "Sr3Zn4In2", "space_group": "C2/m", "property": "electric field gradients and quadrupole couplings", "method": {"name": "r²SCAN", "program": "dft", "known_error": "In our tests on 74 crystals, 83 quadrupole couplings of various elements lay typically 10% from the measured ones, and within 25% four times in five, though small ones can be far off."}, "notes": ["The gradients are for atoms at rest. Vzz is the tensor's principal value of largest size. A coupling is the size of eQVzz/h, for the isotope's tabulated quadrupole moment Q (Stone, IAEA, INDC(NDS)-0833, 2021). A site's number counts its element's sites in the structure's order.", "Spin–orbit coupling is left out, which can move the gradients at and beside In. In our tests it moved some heavy elements' by next to nothing, and Bi's in Bi₂Se₃ by over half."], "caution": "Some of these results are doubtful; see the notes after them.", "structure": {"cell": {"a": 11.628, "b": 4.729, "c": 9.135, "beta": 109.48}, "sites": [["Sr", "2a", 0, 0, 0], ["Sr", "4i", 0.357, 0, 0.3133], ["Zn", "4i", 0.0842, 0, 0.4236], ["Zn", "4i", 0.2722, 0, 0.9424], ["In", "4i", 0.3505, 0, 0.6869]], "relaxed_in": "r²SCAN", "starting_structure": "a calculated one from the Alexandria database"}, "values": {"sites": {"Sr1": {"Vzz_1e21_V_per_m2": 1.78, "asymmetry": 0.68, "isotope": "87Sr", "quadrupole_coupling_size_MHz": 13.2, "highest_NQR_line_MHz": 2.11}, "Sr2": {"Vzz_1e21_V_per_m2": 1.05, "asymmetry": 0.29, "isotope": "87Sr", "quadrupole_coupling_size_MHz": 7.76, "highest_NQR_line_MHz": 1.28}, "Zn1": {"Vzz_1e21_V_per_m2": 5.58, "asymmetry": 0.28, "isotope": "67Zn", "quadrupole_coupling_size_MHz": 16.5, "highest_NQR_line_MHz": 4.87}, "Zn2": {"Vzz_1e21_V_per_m2": 7.83, "asymmetry": 0.0, "isotope": "67Zn", "quadrupole_coupling_size_MHz": 23.1, "highest_NQR_line_MHz": 6.93}, "In": {"Vzz_1e21_V_per_m2": 13.2, "asymmetry": 0.45, "Vzz_axis": "at 74° to its shortest bond (to Zn)", "isotope": "115In", "quadrupole_coupling_size_MHz": 247, "highest_NQR_line_MHz": 40.5}}}, "ground_state": {"method": "r²SCAN", "program": "dft", "energy_above_hull_meV_per_atom": 28, "magnetic_order": "none"}, "notes_on_the_results": {"notes": ["By Löwdin's projections, In's p orbital along the axis of Vzz holds 0.87 electrons, and the two across it 1.02 each on average. These counts move charge from anions to cations, so they compare only between sites with like neighbours, and to about 0.03 electron. In our tests an imbalance of under 0.2 electron followed the gradient poorly.", "At Sr1, Sr2, Zn1 and Zn2, a coarser mesh of k-points may change the gradient by up to a quarter, or by 0.04 × 10²¹ V/m² where it is small."]}, "run_times": {"this_property": ["r²SCAN single point with electric field gradients, 2 runs (9 atoms): 20 s (810 k-points) and 29 s (1,728 k-points) on 16 vCPUs (AMD EPYC).", "r²SCAN single point (9 atoms, 450 k-points): 16 s on 16 vCPUs (AMD EPYC).", "Together these used 17 vCPU-minutes."]}}